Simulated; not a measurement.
{"formula": "CaMn2F6", "space_group": "P4_2/mnm", "property": "band gap and magnetic moments under pressure", "method": {"name": "r²SCAN+U (U = 1.7 eV on Mn), from cells of slightly less and more volume with the shape and atoms relaxed, at 0 K", "program": "dft", "known_error": "In our tests of r²SCAN on nine mostly stiff crystals without moments, the gap's dE/d ln V was on average 1.0 eV from the measured one and its dE/dP 7 meV per GPa, though a soft crystal's error per GPa can be many times that, and those tests say nothing of a magnet's slopes."}, "notes": ["The remaining notes are on the crystal's structure and ground state.", "In our tests on five chlorides and bromides, the gap in r²SCAN with a U was up to 1.5 eV too narrow. We have tested no fluoride, whose gap may be several eV too narrow.", "r²SCAN+U can choose the wrong magnetic order, or give one to a crystal that really has none."], "caution": "Some of these results are doubtful; see the notes after them.", "structure": {"cell": {"a": 4.986, "c": 10.163}, "sites": [["Ca", "2a", 0, 0, 0], ["Mn", "4e", 0, 0, 0.3328], ["F", "4f", 0.3154, 0.3154, 0], ["F", "8j", 0.3001, 0.3001, 0.3259]], "relaxed_in": "r²SCAN+U (U = 1.7 eV on Mn)", "starting_structure": "a calculated one from the Alexandria database"}, "values": {"gap_slope_with_pressure_meV_per_GPa": -24.9, "gap_slope_with_log_volume_eV": 2.11, "least_direct_gap_slope_with_log_volume_eV": null, "log_moment_slope_with_log_volume": 0.06, "hydrostatic_bulk_modulus_GPa": 84.9}, "ground_state": {"method": "r²SCAN+U", "program": "dft", "energy_above_hull_meV_per_atom": 32, "band_gap_eV": 4.14, "magnetic_order": "antiferromagnetic"}, "notes_on_the_results": {"notes": ["With 2% less and more volume (steps of 0.02 in ln V), and the shape and atoms relaxed, in the same magnetic order, the pressure changes by +1.78 and −1.62 GPa, which is a bulk modulus of 84.9 GPa. Each 1% of volume changes a by 0.41% and c by 0.18%.", "The r²SCAN+U gap changes by −43 meV when squeezed and by +42 meV when stretched, so dE/d ln V is 2.11 eV and dE/dP is −24.9 meV per GPa.", "The least direct gap changes by −21 meV when squeezed and by +6 meV when stretched. Those make no single slope. The squeezed side alone gives a dE/d ln V of 1.07 eV and the stretched side 0.32, and neither counts as a result.", "The integral of the spin density's size, which is 1.08 μB per atom, changes by −0.11% when squeezed and by +0.11% when stretched, so d ln m/d ln V is 0.06."]}, "run_times": {"this_property": ["r²SCAN+U relaxation in a fixed cell, 5 runs (18 atoms, 144 k-points, spin-polarised): from 21 s (1 step) to 34 s (4 steps) on 16 vCPUs (AMD EPYC), summing to 2.3 min.", "r²SCAN+U single point with band energies, 3 runs (18 atoms, 144 k-points, spin-polarised): from 17 s to 20 s (both of those: bands at 15 k-points) on 16 vCPUs (AMD EPYC), summing to 55 s.", "Together these used 52 vCPU-minutes."]}}